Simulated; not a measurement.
{"formula": "TlNiMo2O8", "space_group": "P-3m1", "property": "effective masses", "method": {"name": "r²SCAN+U without spin–orbit coupling or phonons, as the bare bands' conductivity masses, averaged over each edge's carriers at 300 K", "program": "The DFT code and BoltzTraP2 26.3.1"}, "notes": ["A carrier's mass is the harmonic mean over directions.", "The distance to the next band is the least at one k-point, among the states within 0.1 eV of the edge.", "The masses are averaged over magnetic domains.", "The moments are held in their order, which a real crystal may have lost at 300 K. Another order, even of nearly the same energy, can halve or double a heavy mass.", "These masses can depend strongly on the U, and with the same U two codes differed by a quarter in one of our tests. Real carriers in such a crystal may hop as small polarons, which are left out.", "The remaining notes are on the crystal's structure and ground state.", "In our tests on oxides of divalent Mn or Ni, the gap in r²SCAN with a U was mostly too narrow, by up to 1.8 eV.", "r²SCAN+U can choose the wrong magnetic order, or give one to a crystal that really has none."], "caution": "Some of these results are doubtful; see the notes after them.", "values": {"electron_mass_mₑ": 5.9, "electron_masses_by_direction_mₑ": {"in the ab plane": 14, "along c": 2.8}, "electron_density_of_states_mass_mₑ": 6.2, "effective_density_of_conduction_states_at_300_K_per_cm3": 3.9e+20, "distance_to_the_next_conduction_band_of_its_spin_eV": 2.93, "hole_mass_mₑ": 2.9, "hole_masses_by_direction_mₑ": {"in the ab plane": 4.3, "along c": 1.7}, "hole_density_of_states_mass_mₑ": 2.5, "effective_density_of_valence_states_at_300_K_per_cm3": 1e+20, "distance_to_the_next_valence_band_of_its_spin_eV": 0.93}, "structure": {"cell": {"a": 5.747, "c": 6.454}, "sites": [["Tl", "1a", 0, 0, 0], ["Ni", "1b", 0, 0, 0.5], ["Mo", "2d", "1/3", "2/3", 0.2256], ["O", "2d", "1/3", "2/3", 0.9592], ["O", "6i", 0.1617, 0.8383, 0.3074]], "relaxed_in": "r²SCAN+U (U = 2.4 eV on Ni and 2.7 eV on Mo)", "starting_structure": "a calculated one from the Open Quantum Materials Database"}, "ground_state": {"method": "r²SCAN+U", "program": "dft", "energy_above_hull_meV_per_atom": 94, "magnetic_order": "antiferromagnetic"}, "notes_on_the_results": {"notes": ["The gap of these bands, 0.18 eV, is well under HSE06's, 0.85, but HSE06 can overstate the gaps of such compounds, so either may be the nearer.", "The real crystal may be a metal, without these band edges.", "The magnetic cell is twice as large as the crystal's primitive cell. That folds the bands, so the next band can be the same one, brought from another wavevector.", "The remaining notes are on the crystal's structure and ground state.", "In its magnetic order, a distortion strains the crystal by up to 0.3% and shifts atoms by up to 0.05 Å, which is averaged out in the structure that is given."], "on_the_method": {"known_error": "We have no test on magnets or on bands as narrow as its electrons', whose masses depend strongly on the functional and the U, and whose real carriers often hop as small polarons."}}, "run_times": {"this_property": ["r²SCAN+U single point with band energies, 5 runs (24 atoms, 400 k-points, spin-polarised): from 54 s (bands at 283 k-points) to 98 s (bands at 320 k-points) on 16 vCPUs, summing to 6.2 min.", "BoltzTraP2, band interpolation and Boltzmann transport (24 atoms, 4 bands, 341 irreducible k-points): 5 s on 4 vCPUs (AMD EPYC).", "Together these used 1.7 vCPU-hours."]}}